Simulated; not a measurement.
{"reaction": "MoO2(acac)2 + NH3 → MoO2(NH2)(acac) + Hacac", "what": "Exchange of acac in bis(acetylacetonato)dioxomolybdenum with NH3, in the gas", "ligands": {"acac": "acetylacetonato", "NH2": "amido"}, "about": "Each species is calculated as one uncharged molecule in vacuum, in its lowest form found, whatever its form in a real solid, liquid or vapour. Molecules are chosen to fill series, and some have never been made.", "series": ["Exchange of X in MoO2X2 with NH3, in the gas"], "method": {"program": "The DFT code, in Gaussian basis sets, with all electrons and scalar relativity (X2C).", "structures": "Shapes, conformers and spins were searched with the learned potential OrbMol-v2. The lowest few of each spin were then relaxed in PBE0-D3(BJ), which also gave the harmonic vibrations. That used x2c-TZVPPall on C and H, and the energies' basis on other atoms.", "energies": "Single points on those structures, each with a search for lower electronic states, in x2c-TZVPPall (quadruple zeta from K on) with added diffuse functions, and with no counterpoise correction. Open shells are unrestricted, and so is a singlet where that lowers it. Each species has the spin that is lowest in ωB97M-V, which is the main method. ωB97M(2) is a double hybrid.", "CCSD(T)": "On restricted Hartree–Fock orbitals, in x2c-TZVPPall, plus MP2's change on going to x2c-QZVPPall with added diffuse functions. Hf to Hg instead have cc-pwCVTZ-PP and cc-pwCVQZ-PP, with core potentials. The valence is correlated, with any shells just under it, and the rest is frozen. It isn't extrapolated to a complete basis.", "thermal_terms": "An ideal gas at 1 bar, of rigid rotors with PBE0-D3(BJ)'s unscaled harmonic vibrations. The entropy of modes under about 100 cm⁻¹ is damped by Grimme's formula. Only one conformer counts, so entropies and free energies of floppy molecules are rough. All the methods share these terms, and the spin–orbit shift.", "charges_and_bond_orders": "Intrinsic charges and spin populations come from the DFT code's own form of intrinsic atomic orbitals, and bond orders are Wiberg–Mayer indices in similar orbitals.", "spin_orbit_coupling": "Its shift is that of self-consistent two-component PBE0, in a triple-zeta basis with spin–orbit core potentials on heavy atoms. A light degenerate radical has its first-order lowering instead, and a free F, Cl or Br atom has its hydride's shift plus that lowering (an atom's from the DFT code's built-in PBE atom)."}, "check_against_measurements": "This reaction counts as unchecked, as the check had too few cases like it. On 30 measured exchange enthalpies (nearly all the mean, per ligand, of replacing all of a centre's halides, methyls or hydrides with HF or water), ωB97M-V is off by a mean of 5 kJ/mol (11%), and passes the marks that were set beforehand.", "check_of_the_search": "Of 139 random reactions that were searched again, with 2.5 times the effort and other random starts, 0 of 263 species and 2 of 32 saddles came out over 4 kJ/mol lower. The largest fall in a barrier was 41 kJ/mol (13%). The reaction enthalpies moved by a mean of 0.1 kJ/mol (0.04%). That leaves out 1 whose repeat hadn't ended.", "products_less_reactants": {"enthalpy_at_298_K_kJ_per_mol": {"ωB97M-V": 68.5, "PBE0-D3(BJ)": 58.1, "r²SCAN-D4": 68.8, "ωB97M(2)": 76.5, "CCSD(T)": 75.5}, "agreement": "The 5 values agree on its sign. They span 18 kJ/mol, or 27% of ωB97M-V's.", "its_parts_kJ_per_mol": {"ωB97M-V electronic energy": 70.0, "spin–orbit shift": -0.1, "PBE0-D3(BJ) zero-point energy": 3.0, "heating to 298 K": -4.4}, "PBE0-D3(BJ)_entropy_at_298_K_J_per_mol_K": 55, "ωB97M-V_Gibbs_energy_at_1_bar_kJ_per_mol": {"298 K": 52, "500 K": 40, "700 K": 27}, "D3(BJ)_dispersion's_part_of_PBE0's_value_kJ_per_mol": 14.5}, "barrier": {"path": "One step, in the reactant's spin, in which one molecule of the co-reactant binds to the centre, and passes a hydrogen to the leaving ligand's donor atom. No other mechanism was searched, and one may be faster. Any complex of the two reactants isn't calculated here. Where a Lewis acid meets a base such as NH3 or H2O, the barrier from their complex can be higher by 100 kJ/mol or more.", "search": "It's the lowest found in 24 tries with the learned potential OrbMol-v2, refined in ωB97M-V. Only the potential's own saddle, which lies close by, was followed downhill to both sides. ", "check_against_measurements": "This kind of step is unchecked, as the check had no such case. A check on 9 measured activation energies (of β-hydride elimination from alkyls of B, Al and Ga, and of the decay of SiH4, Si2H6 and GeH4) missed its marks, as only 5 gave a saddle in PBE0. With ωB97M-V added for such saddles, 9 of the same cases give one, and ωB97M-V is off by a mean of 10 kJ/mol (6.3%), and most on Si2H6, whose saddle lies under its products. Its changes between like molecules are 83% off, and too few are clear for a verdict.", "notes": ["PBE0-D3(BJ) gave no saddle here that could be followed down to both sides, so for this barrier the structures and vibrations of the saddle and the reactants are ωB97M-V's.", "In enthalpy the saddle lies below the separate products, so parting those takes more than this barrier."], "from_the_separate_reactants_to_the_saddle_without_tunnelling": {"enthalpy_at_298_K_kJ_per_mol": {"ωB97M-V": 22.5, "PBE0-D3(BJ)": 17.1, "r²SCAN-D4": 19.9, "ωB97M(2)": 28.2, "CCSD(T)": 25.9}, "agreement": "The 5 values agree on its sign. They span 11 kJ/mol, or 49% of ωB97M-V's.", "its_parts_kJ_per_mol": {"ωB97M-V electronic energy": 27.6, "spin–orbit shift": 0.0, "ωB97M-V zero-point energy": 0.9, "heating to 298 K": -5.9}, "ωB97M-V_entropy_at_298_K_J_per_mol_K": -165, "ωB97M-V_Gibbs_energy_at_1_bar_kJ_per_mol": {"298 K": 72, "500 K": 105, "700 K": 138}, "D3(BJ)_dispersion's_part_of_PBE0's_value_kJ_per_mol": -20.6}, "saddle_in_ωB97M-V_with_PBE0's_charges_and_orders": {"imaginary_wavenumber_cm⁻¹": 312, "breaking": [{"bond": "N–H", "length_Å": 1.473, "order": 0.3}, {"bond": "Mo–O", "length_Å": 3.866, "order": 0.0}], "forming": [{"bond": "O–H", "length_Å": 1.085, "order": 0.53}, {"bond": "Mo–N", "length_Å": 2.063, "order": 0.67}], "moving_hydrogen's_intrinsic_charge_e": 0.36, "centre's_intrinsic_charge_e": 1.78, "atoms_Å": "Mo 0.000 0.000 0.000; O -1.216 -0.656 -0.934; O 0.984 0.816 -1.074; C -1.727 -1.312 3.989; C -1.400 -0.395 2.845; O -0.850 -0.911 1.846; C -1.763 0.968 2.929; C -1.614 1.851 1.879; C -2.142 3.251 1.974; O -1.043 1.581 0.762; H -0.980 -2.100 4.045; H -2.695 -1.778 3.792; H -1.789 -0.777 4.933; H -2.247 1.317 3.828; H -2.893 3.396 1.198; H -2.580 3.458 2.946; H -1.334 3.955 1.775; C 2.251 -2.168 4.955; C 1.932 -1.340 3.742; O 1.913 -2.046 2.665; C 1.723 0.016 3.894; C 1.515 0.966 2.863; C 1.516 2.425 3.242; O 1.385 0.679 1.658; H 3.222 -2.641 4.814; H 2.263 -1.578 5.866; H 1.515 -2.967 5.045; H 1.808 0.402 4.899; H 1.063 2.588 4.217; H 2.551 2.769 3.289; H 1.002 3.002 2.477; N 1.177 -1.671 0.277; H 1.600 -1.695 1.687; H 1.983 -1.677 -0.337; H 0.663 -2.530 0.116"}}, "rates": {"method": "Transition-state theory for this one path, with no tunnelling or recrossing, for a free precursor molecule in 100 Pa of the co-reactant. It's capped where the step or its reverse would outrun the collisions of hard spheres 5 Å across. Where the two bind by over about 90 kJ/mol, most of the precursor can be held as their complex, and reacts more slowly than this. It's the forward rate alone, in the high-pressure limit, so a small molecule at a reactor's pressure can be far slower, and a surface far faster. The rates aren't checked against measurements, and an error of 10 kJ/mol changes one 8-fold at 300 °C. The methods share their entropies, whose error can be tenfold too, and isn't in the spread.", "200 °C": {"log10_of_the_rate_per_s": {"ωB97M-V": -1.1, "PBE0-D3(BJ)": -0.5, "r²SCAN-D4": -0.9, "ωB97M(2)": -1.8, "CCSD(T)": -1.5}, "spread_across_methods_in_powers_of_ten": 1.2, "in_ωB97M-V": {"set_by": "the saddle", "ΔH_kJ_per_mol": 22, "log10_of_the_prefactor_of_exp(−ΔH/RT)_per_s": 1.3}}, "300 °C": {"log10_of_the_rate_per_s": {"ωB97M-V": -0.6, "PBE0-D3(BJ)": -0.1, "r²SCAN-D4": -0.4, "ωB97M(2)": -1.1, "CCSD(T)": -0.9}, "spread_across_methods_in_powers_of_ten": 1.0, "in_ωB97M-V": {"set_by": "the saddle", "ΔH_kJ_per_mol": 23, "log10_of_the_prefactor_of_exp(−ΔH/RT)_per_s": 1.5}}, "400 °C": {"log10_of_the_rate_per_s": {"ωB97M-V": -0.2, "PBE0-D3(BJ)": 0.2, "r²SCAN-D4": 0.0, "ωB97M(2)": -0.7, "CCSD(T)": -0.5}, "spread_across_methods_in_powers_of_ten": 0.9, "in_ωB97M-V": {"set_by": "the saddle", "ΔH_kJ_per_mol": 24, "log10_of_the_prefactor_of_exp(−ΔH/RT)_per_s": 1.6}}}, "species": [{"species": "MoO2(acac)2", "name": "bis(acetylacetonato)dioxomolybdenum", "formula": "C10H14MoO6", "spin": "singlet", "starts_relaxed": {"by the learned potential": 32, "by DFT, until clearly higher": 2}, "in_PBE0-D3(BJ)": {"bonds_to_the_centre": [{"ligand": "O", "count": 2, "distances_Å": {"Mo–O": 1.675}, "bond_order": 1.86, "relaxed_force_constant_N_per_m": 818, "ligand's_intrinsic_charge_e": -0.5}, {"ligand": "acac", "count": 2, "binds": "by 2 of its 2 possible donor atoms", "distances_Å": {"Mo–O": [2.001, 2.218]}, "sum_of_those_bonds'_orders": 0.79, "ligand's_intrinsic_charge_e": -0.4}], "angles_degrees": {"O–Mo–O": [75, 80, 90, 96, 99, 105, 156, 165]}, "centre's_charge_e": {"intrinsic": 1.81, "Bader": 2.79}, "dipole_moment_D": 6.68, "highest_filled_level_eV": -7.14, "orbital_gap_eV": 5.04, "zero_point_energy_kJ_per_mol": 611.2, "entropy_at_298_K_J_per_mol_K": 602, "strongest_harmonic_infrared_bands_[cm⁻¹,km/mol]": [[1036, 247], [1442, 329], [1581, 1116], [1669, 581], [1691, 443]], "atoms_Å": "Mo 0.000 0.000 0.000; O 0.072 -1.328 -1.018; O -0.124 1.329 -1.011; C -0.744 2.505 3.694; C -1.041 1.568 2.564; O -0.106 1.334 1.769; C -2.332 1.014 2.444; C -2.705 0.180 1.412; C -4.100 -0.341 1.312; O -1.933 -0.221 0.469; H -0.486 3.482 3.281; H 0.133 2.144 4.234; H -1.581 2.613 4.381; H -3.077 1.276 3.180; H -4.074 -1.432 1.323; H -4.731 0.020 2.121; H -4.526 -0.040 0.353; C 0.931 -2.511 3.647; C 1.171 -1.573 2.505; O 0.196 -1.337 1.759; C 2.454 -1.020 2.319; C 2.774 -0.183 1.272; C 4.162 0.338 1.101; O 1.954 0.220 0.370; H 0.636 -3.484 3.247; H 1.806 -2.633 4.282; H 0.093 -2.141 4.240; H 3.236 -1.284 3.015; H 4.834 -0.025 1.876; H 4.538 0.039 0.121; H 4.137 1.429 1.115"}}, {"species": "NH3", "name": "ammonia", "formula": "H3N", "smiles": "N", "spin": "singlet"}, {"species": "MoO2(NH2)(acac)", "name": "(acetylacetonato)(amido)dioxomolybdenum", "formula": "C5H9MoNO4", "spin": "singlet", "starts_relaxed": {"by the learned potential": 32, "by DFT, until clearly higher": 2}, "in_PBE0-D3(BJ)": {"bonds_to_the_centre": [{"ligand": "O", "count": 2, "distances_Å": {"Mo–O": 1.677}, "bond_order": 1.86, "relaxed_force_constant_N_per_m": 827, "ligand's_intrinsic_charge_e": -0.52}, {"ligand": "NH2", "count": 1, "distances_Å": {"Mo–N": 1.942}, "bond_order": 0.94, "relaxed_force_constant_N_per_m": 353, "ligand's_intrinsic_charge_e": -0.28}, {"ligand": "acac", "count": 1, "binds": "by 2 of its 2 possible donor atoms", "distances_Å": {"Mo–O": [2.017, 2.202]}, "sum_of_those_bonds'_orders": 0.78, "ligand's_intrinsic_charge_e": -0.41}], "angles_degrees": {"N–Mo–O": [77, 95, 112, 132], "O–Mo–O": [78, 93, 94, 108, 109, 159]}, "centre's_charge_e": {"intrinsic": 1.77, "Bader": 2.69}, "dipole_moment_D": 5.94, "highest_filled_level_eV": -7.38, "orbital_gap_eV": 5.33, "zero_point_energy_kJ_per_mol": 381.9, "entropy_at_298_K_J_per_mol_K": 482, "strongest_harmonic_infrared_bands_[cm⁻¹,km/mol]": [[1006, 238], [1039, 203], [1433, 177], [1584, 548], [1674, 542]], "atoms_Å": "Mo 0.000 0.000 0.000; O -0.453 -1.391 -0.820; O 0.551 1.102 -1.139; N -1.785 0.428 0.633; H -2.609 -0.033 0.284; H -1.981 1.296 1.106; C 1.234 2.619 3.471; C 1.302 1.464 2.523; O 0.375 1.369 1.684; C 2.366 0.546 2.609; C 2.446 -0.566 1.800; C 3.565 -1.542 1.932; O 1.588 -0.869 0.891; H 2.092 2.660 4.139; H 1.169 3.545 2.897; H 0.319 2.539 4.060; H 3.132 0.702 3.353; H 3.155 -2.532 2.140; H 4.263 -1.261 2.719; H 4.094 -1.609 0.979"}}, {"species": "Hacac", "name": "acetylacetone (enol)", "formula": "C5H8O2", "smiles": "CC(=O)/C=C(/C)O", "spin": "singlet"}], "run_times": ["search over shapes, conformers and spins, with the learned potential OrbMol-v2, 4 runs (4 to 31 atoms): 11 to 183 s each on 4 vCPUs (AMD EPYC, Intel Xeon).", "PBE0-D3(BJ) relaxations and vibrations, in the DFT code (31 atoms): 670 s on 16 vCPUs (AMD EPYC).", "single points in four functionals, with PBE0's charges and bond orders, in the DFT code, 3 runs (31 to 35 atoms): 159 to 263 s each on 16 vCPUs (AMD EPYC).", "PBE0-D3(BJ) relaxations and vibrations, in the DFT code, 2 runs (4 to 15 atoms): 7 to 47 s each on 4 vCPUs (AMD EPYC).", "single points in four functionals, with PBE0's charges and bond orders, in the DFT code, 3 runs (4 to 15 atoms): 7 to 66 s each on 4 vCPUs (AMD EPYC).", "PBE0-D3(BJ) relaxations and vibrations, in the DFT code (20 atoms): 342 s on 8 vCPUs (AMD EPYC).", "single points in four functionals, with PBE0's charges and bond orders, in the DFT code (20 atoms): 107 s on 8 vCPUs (AMD EPYC).", "PBE0 single points without and with spin–orbit coupling, in the DFT code, 3 runs (31 to 35 atoms): 19 s each on 16 vCPUs (AMD EPYC).", "CCSD(T) in a triple-zeta basis, and MP2 in a quadruple-zeta one, in the DFT code, 4 runs (20 to 35 atoms): 27 to 176 s each on one H200.", "PBE0 single points without and with spin–orbit coupling, in the DFT code, 3 runs (4 to 15 atoms): 3 to 7 s each on 4 vCPUs (AMD EPYC).", "CCSD(T) in a triple-zeta basis, and MP2 in a quadruple-zeta one, in the DFT code, 2 runs (4 atoms): 3 to 4 s each on 4 vCPUs (AMD EPYC).", "PBE0 single points without and with spin–orbit coupling, in the DFT code (20 atoms): 18 s on 8 vCPUs (AMD EPYC).", "CCSD(T) in a triple-zeta basis, and MP2 in a quadruple-zeta one, in the DFT code (15 atoms): 54 s on 16 vCPUs (AMD EPYC).", "search for the saddle point, with the learned potential OrbMol-v2 (35 atoms): 1,166 s on 4 vCPUs (AMD EPYC).", "PBE0-D3(BJ) saddle search and vibrations, in the DFT code (35 atoms): 624 s on 16 vCPUs (AMD EPYC).", "ωB97M-V saddle search, relaxations and vibrations, in the DFT code (35 atoms): 460 s on 32 vCPUs (AMD EPYC)."]}